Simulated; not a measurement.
{"conductor": "Au (fcc)", "grain_boundary": "asymmetric 40.5° boundary (5 -14 3)/(-5 -13 6) (Σ23)", "series": ["Asymmetric high-angle grain boundaries in Au (fcc)", "The asymmetric 40.5° boundary (5 -14 3)/(-5 -13 6) (Σ23) in cubic conductors"], "method_of_the_energies": "Plane-wave PAW DFT in our DFT code, at 0 K, without vibrations or spin–orbit coupling. The periodic cell has 229 atoms, and two boundaries about 16 Å apart, which an inversion makes alike. r²SCAN relaxed its atoms (to 0.015 eV/Å, on a coarser mesh, and without the program's test for saddles) and its third vector. The energies are single points on a mesh of 80 k-points in the whole zone, in 2 layers along the normal, with a Gaussian smearing of 0.15 eV extrapolated to none, and with the search for lower electronic states on. Those in PBEsol and RPBE are on r²SCAN's structures, scaled evenly to each method's own bulk volume. The plane waves fade out smoothly around 450 eV in r²SCAN, 450 eV in PBEsol and 450 eV in RPBE. The boundary's energy is the excess over the perfect crystal, on the same k-points in the plane, so that much of their error cancels.", "method_of_the_resistance": "Landauer transmission at zero bias between two semi-infinite perfect crystals, from plane-wave PAW DFT in our DFT code, in r²SCAN, PBEsol, LAK (the meta-GGA of Lebeda, Aschebrock and Kümmel) and PBEsol+SOC (with spin–orbit coupling), all on one structure. The junction's potential comes from a slab of 335 atoms, with about 15 Å or more of each crystal, k-points that span 38 Å or more, a Gaussian smearing of 0.1 eV and no search for lower electronic states. Each crystal's potential comes from a bulk run of its own. The plane waves fade out smoothly around 420 eV in r²SCAN, 330 eV in PBEsol, 570 eV in LAK and 330 eV in PBEsol+SOC. The conductance per area, G, is averaged over the electrons' energies at 300 K, with the atoms at rest, and is summed over 42 inequivalent k-points in r²SCAN, on a fixed mesh of 10×8. With G₁ and G₂ the perfect crystals' ballistic conductances, the specific resistance is 1/G − (1/G₁ + 1/G₂)/2, a formula that takes the arriving electrons' directions to be randomised. 1 fΩ m² is 10⁻¹⁵ Ω m². The junction is one boundary of the periodic cell, cut midway to the next on each side, and not relaxed again. The program's second, refined self-consistent run was left out.", "structure_found_by": "Learned potentials only proposed the structures. 2 independent searches, and one more from their best, made 1,335 trials on the learned NEP89 and PET-MAD-XS, many with annealing, that varied the grains' slide and the boundary's number of atoms. The learned PET-MAD ranked the best. r²SCAN relaxed 5 candidates, and this is the lowest that ended soundly, as the relaxation's mesh ranked them. No larger repeat was tried, and the search kept the boundary to a layer about 10 Å thick.", "tests": "These tests began from our usual meshes, which have a single layer of k-points along the normal. We tested one randomly drawn high-angle boundary in each of nine conductors, in r²SCAN. Grains about 1.7 times as thick changed the energy by at most 3%. Outside MoSi2, they changed the resistance by 4% in Cu and by under 2% in the rest. In six, 18 Å of each crystal in place of 11, and a finer sum over k-points, each changed the resistance by under 1%. MoSi2's changed by 7% with a longer slab and by 2% with a finer sum. Searches twice as long, from other seeds, changed the energy by at most 1.9% for eight boundaries in elemental metals and eight in compounds, but two of their resistances by 5 and 9%. For one boundary each in CoAl, RhAl, IrAl, NiSi and NiSi2, 22 Å of each crystal in place of 15 changed the resistance by at most 0.4%, though a crystal's potential had strayed by up to 0.5 eV. On 15 ordered grain boundaries in 11 conductors, 25 Å of each crystal in the slab changed the resistance by at most 0.5%. As a second code, SIESTA with TBtrans repeated 21 of our smaller general boundaries and faults in PBEsol, on the same structures and by the same formula. Of those, 9 had guests, and all were drawn at random. Our DFT code's whole resistance differed from SIESTA's by a median 0.9%, and by at most 19%.", "lab_check": "This method missed its lab check. As a share of what measured polycrystals show for each boundary crossed, which is itself uncertain by up to twofold, the median resistance of three to five clean general boundaries was about 110% in Al, 30% in Cu and 30% in Ni. Against less certain measurements it was about 110% in Ag, 50% in Au and 90% in Mo. In Zn the search gave too few boundaries to compare. Earlier studies by this method missed too, as real boundaries in bulk metals resisted more than the calculated ones. These energies haven't been compared with measurements.", "geometry": {"chosen": "At random, from the boundaries with unlike planes on the two sides that fit a small periodic cell, are turned by over 15° and lie over 10° from a symmetric one, leaving out those near Σ3 to Σ11. It stands for a general boundary, but isn't a draw from a real film's.", "lower grain": {"plane": "(5 -14 3)", "along_x": "[-5 -2 -1]"}, "upper grain": {"plane": "(-5 -13 6)", "along_x": "[-5 1 -2]"}, "disorientation_deg": 40.5, "that_smallest_equivalent_rotation's_axis_from_the_boundary's_normal_deg": 90, "sigma": 23, "largest_strain_of_either_grain_in_the_plane_percent": 0.0, "r²SCAN_lattice_constants_A": [4.124, 4.124, 4.124]}, "energy_J_m2": {"r²SCAN": 0.43, "PBEsol": 0.59, "RPBE": 0.36}, "resistance": {"r²SCAN": {"specific_resistance_fOhm_m2": 0.254, "conductance_per_fOhm_m2": 0.718, "perfect_crystal's_ballistic_conductance_per_fOhm_m2": {"lower grain": 0.881, "upper grain": 0.875}, "percent_of_channels_reflected": {"lower grain": 18.5, "upper grain": 18.0}, "percent_that_must_reflect_for_want_of_a_channel_at_the_same_wavevector_of_this_cell": {"lower grain": 3.0, "upper grain": 3.0}, "change_in_the_resistance_on_every_other_k_point_percent": 1.4}, "PBEsol": {"specific_resistance_fOhm_m2": 0.274, "conductance_per_fOhm_m2": 0.7093, "perfect_crystal's_ballistic_conductance_per_fOhm_m2": {"lower grain": 0.884, "upper grain": 0.876}, "percent_of_channels_reflected": {"lower grain": 19.8, "upper grain": 19.0}, "percent_that_must_reflect_for_want_of_a_channel_at_the_same_wavevector_of_this_cell": {"lower grain": 4.0, "upper grain": 3.0}, "change_in_the_resistance_on_every_other_k_point_percent": -1.2}, "LAK": {"specific_resistance_fOhm_m2": 0.233, "conductance_per_fOhm_m2": 0.7269, "perfect_crystal's_ballistic_conductance_per_fOhm_m2": 0.875, "percent_of_channels_reflected": 17.0, "percent_that_must_reflect_for_want_of_a_channel_at_the_same_wavevector_of_this_cell": 3.0, "change_in_the_resistance_on_every_other_k_point_percent": -1.7}, "PBEsol+SOC": {"specific_resistance_fOhm_m2": 0.303, "conductance_per_fOhm_m2": 0.6933, "perfect_crystal's_ballistic_conductance_per_fOhm_m2": {"lower grain": 0.882, "upper grain": 0.874}, "percent_of_channels_reflected": {"lower grain": 21.4, "upper grain": 20.6}, "percent_that_must_reflect_for_want_of_a_channel_at_the_same_wavevector_of_this_cell": {"lower grain": 4.0, "upper grain": 3.0}, "change_in_the_resistance_on_every_other_k_point_percent": -2.1}}, "its_range_across_methods_as_percent_of_their_mean": 26.2, "resistivity_that_one_such_boundary_across_a_line_every_10_nm_would_add_uOhm_cm": {"r²SCAN": 2.54, "PBEsol": 2.74, "LAK": 2.33, "PBEsol+SOC": 3.03}, "resistance_over_that_of_a_wall_that_scatters_every_electron_at_random": {"r²SCAN": 0.22, "PBEsol": 0.24, "LAK": 0.2, "PBEsol+SOC": 0.27}, "copper_by_the_same_methods": {"of": "the same boundary", "specific_resistance_fOhm_m2": {"r²SCAN": 0.198, "PBEsol": 0.197, "LAK": 0.201}, "this_one's_over_that": {"r²SCAN": 1.3, "PBEsol": 1.4, "LAK": 1.2}}, "another_form_of_this_boundary": {"about": "In r²SCAN, the next form, as the relaxation's mesh ranked them.", "energy_J_m2": 0.44, "specific_resistance_fOhm_m2": 0.281}, "the_boundary": {"about": "In r²SCAN, against the perfect crystal with as many atoms. An atom is disturbed if its dozen or so nearest neighbours lie, as a root mean square, over 0.29 Å from their places on either side.", "repeat's_area_A2": 129.0, "excess_volume_A3_per_A2": 0.36, "disturbed_atoms_per_nm2": 34.9, "thickness_of_their_layer_A": 7.2, "change_in_pairs_within_3.52_A_per_nm2": {"Au–Au": -18.6}, "shortest_distances_A": {"Au–Au": {"here": 2.69, "in_the_bulk": 2.92}}, "roomiest_hole's_distance_to_its_atoms_A": {"here": 2.39, "in_the_bulk": 2.06}}, "structure": {"repeat_in_the_plane_A": [[11.2954, 0.0, 0.0], [-3.7651, 11.4202, 0.0]], "lower_crystal": {"fills_the_heights_below_A": 0.0, "vectors_A": [[11.2954, 0.0, 0.0], [-3.7651, 11.4202, 0.0], [4.8947, 1.2413, 0.136]], "atoms_A": [["Au", 5.083, 10.8, -0.068]]}, "atoms_between_A": [["Au", 2.461, 0.633, 0.065], ["Au", 7.34, 1.855, 0.216], ["Au", 0.955, 3.115, 0.344], ["Au", 5.836, 4.34, 0.48], ["Au", -0.563, 5.596, 0.612], ["Au", 4.32, 6.827, 0.743], ["Au", -2.075, 8.065, 0.892], ["Au", 2.804, 9.31, 1.035], ["Au", 7.723, 10.538, 1.141], ["Au", 5.077, 0.364, 1.298], ["Au", 9.982, 1.607, 1.396], ["Au", 3.592, 2.862, 1.561], ["Au", 8.467, 4.109, 1.679], ["Au", 2.067, 5.371, 1.843], ["Au", 6.955, 6.586, 1.967], ["Au", 0.549, 7.836, 2.122], ["Au", 5.436, 9.041, 2.235], ["Au", -0.953, 10.301, 2.382], ["Au", 7.684, 0.105, 2.54], ["Au", 1.332, 1.376, 2.644], ["Au", 6.208, 2.587, 2.807], ["Au", -0.187, 3.879, 2.895], ["Au", 4.695, 5.112, 3.065], ["Au", -1.692, 6.348, 3.215], ["Au", 3.164, 7.593, 3.362], ["Au", 8.086, 8.786, 3.485], ["Au", 1.657, 10.049, 3.652], ["Au", 6.595, 11.249, 3.654], ["Au", 3.952, 1.105, 3.874], ["Au", 8.854, 2.339, 3.9], ["Au", 2.439, 3.666, 4.123], ["Au", 7.336, 4.871, 4.24], ["Au", 0.927, 6.109, 4.468], ["Au", 5.813, 7.339, 4.565], ["Au", -0.596, 8.568, 4.738], ["Au", 4.266, 9.799, 4.854], ["Au", -2.13, 11.025, 4.953], ["Au", 0.174, 2.156, 5.167], ["Au", 6.476, 0.756, 5.266], ["Au", 5.087, 3.316, 5.348], ["Au", -1.284, 4.609, 5.507], ["Au", 3.497, 5.899, 5.636], ["Au", 8.453, 7.051, 5.846], ["Au", 2.033, 8.474, 6.044], ["Au", 6.926, 9.535, 6.072], ["Au", 9.274, 0.56, 6.126], ["Au", 0.447, 10.77, 6.275], ["Au", 2.715, 1.882, 6.306], ["Au", 7.761, 3.05, 6.351], ["Au", 6.194, 5.602, 6.835], ["Au", 1.238, 4.344, 6.953], ["Au", -0.226, 6.795, 7.017], ["Au", 4.667, 8.094, 7.143], ["Au", -1.817, 9.364, 7.342], ["Au", 0.6, 0.365, 7.594], ["Au", 10.286, 2.665, 7.743], ["Au", 3.941, 4.128, 7.778], ["Au", 7.367, 0.786, 8.053], ["Au", 8.861, 5.121, 8.124], ["Au", 4.662, 1.329, 8.138], ["Au", 2.338, 6.767, 8.207], ["Au", 7.183, 7.763, 8.389], ["Au", 5.865, 10.588, 8.602], ["Au", 0.642, 9.149, 8.659], ["Au", 6.522, 3.532, 8.731], ["Au", 3.279, 9.63, 8.986], ["Au", 2.077, 2.203, 9.01], ["Au", -1.547, 7.466, 9.369], ["Au", 5.252, 5.978, 9.623], ["Au", -2.983, 10.001, 10.049], ["Au", 2.592, 4.757, 10.075], ["Au", -0.051, 3.668, 10.076], ["Au", 8.705, 2.301, 10.097], ["Au", -0.426, 11.248, 10.169], ["Au", 6.051, 1.008, 10.453], ["Au", 5.687, 8.65, 10.59], ["Au", 3.052, 7.491, 10.827], ["Au", 8.991, 5.089, 10.96], ["Au", 0.4, 6.327, 10.96], ["Au", 9.812, 0.002, 11.357], ["Au", 1.063, 1.209, 11.384], ["Au", 3.742, 2.475, 11.385], ["Au", 6.375, 3.759, 11.405], ["Au", 0.759, 9.046, 11.6], ["Au", 3.444, 10.197, 11.733], ["Au", -1.897, 7.747, 12.032], ["Au", 6.804, 6.495, 12.056], ["Au", 4.173, 5.235, 12.362], ["Au", 1.488, 3.951, 12.528], ["Au", 10.16, 2.726, 12.543], ["Au", 7.603, 1.481, 12.726], ["Au", -1.496, 10.441, 12.759], ["Au", 4.877, 0.219, 12.843], ["Au", 7.187, 9.258, 12.942], ["Au", 4.583, 7.964, 13.219], ["Au", 1.903, 6.73, 13.376], ["Au", -0.747, 5.481, 13.507], ["Au", 7.957, 4.263, 13.671], ["Au", 5.258, 2.937, 13.875], ["Au", 2.628, 1.703, 13.941], ["Au", 0.011, 0.504, 13.962], ["Au", 4.952, 10.69, 14.141], ["Au", 2.295, 9.438, 14.262], ["Au", -0.318, 8.253, 14.367], ["Au", 8.296, 7.0, 14.55], ["Au", 5.685, 5.705, 14.738], ["Au", 3.028, 4.441, 14.921], ["Au", 0.373, 3.22, 15.031], ["Au", 9.058, 2.001, 15.145], ["Au", 6.429, 0.73, 15.289], ["Au", 0.035, 10.934, 15.38], ["Au", -2.588, 9.73, 15.409], ["Au", 6.072, 8.473, 15.619], ["Au", 3.435, 7.192, 15.777], ["Au", 0.786, 5.967, 15.935]], "upper_crystal": {"fills_the_heights_above_A": 16.003, "vectors_A": [[11.2954, 0.0, 0.0], [-3.7651, 11.4202, 0.0], [-2.6356, -1.2413, 0.136]], "atoms_A": [["Au", 0.786, 5.967, 15.935]]}}, "notes_on_the_results": {"doubts": ["In r²SCAN another form, within 0.01 J/m² of this one, resists 10% more."]}, "run_times": ["r²SCAN relaxation of the bulk, in our DFT code (1 atoms): 7 s on 16 vCPUs (AMD EPYC).", "search for the boundary's low forms, on the learned potentials NEP89, PET-MAD-XS and PET-MAD, 3 runs: 1,992 to 2,086 s each on 32 vCPUs (AMD EPYC).", "r²SCAN relaxation of a form of the boundary, in our DFT code, 5 runs (227 to 229 atoms): 47 to 62 s each on one H100.", "r²SCAN single points of the grains' perfect crystals, in our DFT code (1 atoms): 26 s on 16 vCPUs (AMD EPYC).", "r²SCAN single point of the bicrystal, in our DFT code, 2 runs (227 to 229 atoms): 135 to 141 s each on one H100.", "r²SCAN single points of the grains' perfect crystals, in our DFT code (1 atoms): 13 s on one H100.", "PBEsol relaxation of the bulk, in our DFT code (1 atoms): 6 s on one H200.", "PBEsol single point of the bicrystal, in our DFT code (229 atoms): 97 s on one H100.", "PBEsol single points of the grains' perfect crystals, in our DFT code (1 atoms): 13 s on one H100.", "RPBE relaxation of the bulk, in our DFT code (1 atoms): 7 s on one H200.", "RPBE single point of the bicrystal, in our DFT code (229 atoms): 97 s on one H100.", "RPBE single points of the grains' perfect crystals, in our DFT code (1 atoms): 12 s on one H100.", "r²SCAN transmission in our DFT code, 2 runs (334 to 335 atoms): 203 to 205 s each on one H100.", "PBEsol transmission in our DFT code (335 atoms): 179 s on one H100.", "LAK transmission in our DFT code (335 atoms): 573 s on one H100.", "PBEsol+SOC transmission in our DFT code (335 atoms): 1,342 s on one H100."]}